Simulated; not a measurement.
{"formula": "KLuW2O8", "space_group": "C2/c", "property": "the electronic and static permittivities, Born charges and optical vibrations at Γ", "method": {"name": "the dielectric response, starting from the crystal as relaxed in r²SCAN", "program": "our DFT code", "run_in": "r²SCAN", "as_run": ["Our DFT code calculated the response to a field and the vibrations at Γ by perturbation theory in r²SCAN, for the relaxed crystal."], "by_quantity": ["birefringence: r²SCAN, of the electrons alone, at long wavelengths; in size", "refractive index: r²SCAN, of the electrons alone, at long wavelengths"], "in_general": "Perturbation theory gives the electronic permittivity and, except in most magnets, the Born charges. Where it can't take the ground state's functional, another stands in. Harmonic vibrations give the ions' part. Against measurements, r²SCAN's electronic permittivity was typically 5% off (HSE06's 2%), at worst 31% high or 66% low, and the top frequency 3%. Across 120 crystals, r²SCAN's static permittivity was typically 4% off below 20, and 21% above. Our DFT code gives the electrons' response and force constants. A repeat uses VASP. Our own scripts take slopes where runs give only forces or Berry phases, impose symmetry and sum rules, find the modes, and apply Gonze and Lee's formulas."}, "notes": ["Our DFT code calculated the response to a field and the vibrations at Γ by perturbation theory in r²SCAN, for the relaxed crystal."], "structure": {"cell": {"a": 10.631, "b": 10.242, "c": 7.49, "beta": 130.85}, "sites": [["K", "4e", 0, 0.201, 0.25], ["Lu", "4e", 0, 0.773, 0.25], ["W", "8f", 0.1978, 0.4994, 0.2353], ["O", "8f", 0.0219, 0.3903, 0.967], ["O", "8f", 0.1258, 0.0849, 0.6893], ["O", "8f", 0.1919, 0.4238, 0.4447], ["O", "8f", 0.2202, 0.1573, 0.1209]], "relaxed_in": "r²SCAN", "starting_structure": "a measured one from the Crystallography Open Database"}, "values": {"electronic_permittivity": 4.14, "static_permittivity": 13.0, "refractive_index": 2.034, "birefringence": 0.084, "lowest_optical_vibration_at_Γ_in_cm⁻¹": 62, "highest_vibration_at_Γ_without_the_longitudinal_shift_in_cm⁻¹": 941, "highest_vibration_at_Γ_with_the_longitudinal_shift_in_cm⁻¹": 944}, "notes_on_the_results": {"notes": ["Electronic permittivity ε∞, with the ions held: 3.96 along b, and from 4.15 to 4.30 in the plane of a and c, with a mean of 4.14. Well below the gap and above the vibrations, the mean gives a refractive index of 2.034, and the birefringence is 0.084.", "Born charges in e, as means over directions, with their range over an element's sites: K +1.25, Lu +4.64, W +5.80, O −2.40 to −2.05.", "Static permittivity, with the ions free and the cell held: 11.6 along b, and from 12.0 to 15.4 in the plane of a and c, with a mean of 13.0. Of the 8.83 that the ions add to the mean, 1.38 comes from the vibration at 265 cm⁻¹ (kinetic energy 86% O and 13% W), 1.07 from that at 156 cm⁻¹ (48% K, 23% W, 16% Lu and 13% O) and 0.76 from that at 143 cm⁻¹ (70% K, 13% W and 11% Lu). The lowest vibration that adds 0.1 or more is at 101 cm⁻¹ (50% W, 37% Lu and 11% O), and adds 0.18. The polar vibrations' mean frequency, weighted by what each adds and taken over inverse squares, is 184 cm⁻¹.", "Optical vibrations at Γ, without the longitudinal shift, run from 62 to 941 cm⁻¹, and number 69. The lowest one's kinetic energy is 57% Lu and 35% W, and the highest one's 97% O. With the field that a long polar wave brings, the highest frequency in any direction is 944 cm⁻¹."]}, "run_times": {"this_calculation": ["Our DFT code, r²SCAN DFPT Γ-point phonons, permittivity and Born charges with their ground state (24 atoms, 3×3×3 k-mesh, further k-points of its own for the field's response): 40 s on 16 vCPUs (AMD EPYC)."]}}